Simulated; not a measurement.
{"formula": "Tl2Ra3O5Cl2", "space_group": "I4/mmm", "property": "relaxed structure and formation energy", "method": {"name": "r²SCAN", "program": "our DFT code", "known_error": "On oxides and halides in our tests, it missed measured formation enthalpies by 0.07 eV per atom and volumes by 1% on average."}, "notes": ["A learned potential took the relaxation's first steps, and DFT finished it. No distortion of lower symmetry was looked for, except any that an order of spins or orbitals brings, so the crystal may be unstable against one.", "The values with spin–orbit coupling rest on a further run, with no atom moved. All the others leave it out. In our tests on six compounds, our DFT code and VASP differed by 0.01 eV per atom on average in the coupling's effect on the formation energy.", "The hull is built from a list of measured and predicted phases of these elements, in the same method. Most of those were relaxed by a learned potential and then loosely by DFT, which in a few left the potential's cell as it was.", "Without spin–orbit coupling, which lowers free atoms of Tl, Pb, Bi and Po, the cohesive energy is too high.", "The states at the Fermi level are averaged over about 0.1 eV.", "A label such as Ra1 counts that element's sites, in the structure's order.", "The formation energy is relative to hcp Tl, bcc Ra, O₂ molecules and Cl₂ molecules.", "Our list of phases has no other structure of this formula, so none was compared.", "Nearly all the compounds of Ra from which the hull is built are copies of like elements' compounds, so a missing competing phase is likelier than usual.", "Radium has no stable isotope, so this crystal is radioactive."], "values": {"formation_energy_eV_per_atom": -2.009, "energy_above_hull_meV_per_atom": 0, "cohesive_energy_eV_per_atom": 4.12, "band_gap_eV": 0.0, "states_at_fermi_level_per_eV_per_atom": 0.07, "unenhanced_sommerfeld_coefficient_mJ_per_K2_per_mol_of_atoms": 0.17, "density_g_per_cm3": 8.11, "volume_Å3_per_atom": 21.11, "magnetic_order": "none", "formation_energy_with_spin_orbit_eV_per_atom": -1.993, "band_gap_with_spin_orbit_eV": 0.0, "states_at_fermi_level_with_spin_orbit_per_eV_per_atom": 0.07, "dimensions_of_bonding": 3, "is_polar": false, "nearest_neighbours_Å": {"Tl–O": 2.17, "Ra–O": 2.82, "Tl–Cl": 3.19}, "neighbours": {"Tl": "5 O (1 at 2.17 and 4 at 2.23 Å) and 1 Cl at 3.19 Å [TlO₅ square pyramid]", "Ra1": "12 O (4 at 3.12 and 8 at 3.30 Å) [RaO₁₂ cuboctahedron]", "Ra2": "4 O at 2.82 Å and 5 Cl (4 at 3.33 and 1 at 3.43 Å)", "O1": "2 Tl at 2.17 Å (180° apart) and 4 Ra at 3.12 Å", "O2": "2 Tl at 2.23 Å (165° apart) and 4 Ra (2 at 2.82 and 2 at 3.30 Å)", "Cl": "1 Tl at 3.19 Å and 5 Ra (4 at 3.33 and 1 at 3.43 Å)"}, "shortest_distances_of_other_pairs_Å": {"Tl–Ra": 3.73}, "lowest_mixture_of_other_formulas": [{"formula": "Tl2Ra2O5", "space_group": "Pnma", "share_of_atoms": 0.625, "formation_energy_eV_per_atom": -1.696, "structure_is_by_analogy": true}, {"formula": "Ra4OCl6", "space_group": "P6_3mc", "share_of_atoms": 0.306, "formation_energy_eV_per_atom": -2.889, "structure_is_by_analogy": true}, {"formula": "Tl2O3", "space_group": "Ia-3", "share_of_atoms": 0.069, "formation_energy_eV_per_atom": -0.783, "structure_is_from": "the Materials Project"}], "energy_above_that_mixture_meV_per_atom": -12}, "structure": {"cell": {"a": 4.416, "c": 25.982}, "sites": [["Tl", "4e", 0, 0, 0.4166], ["Ra", "2a", 0, 0, 0], ["Ra", "4e", 0, 0, 0.1619], ["O", "2b", 0, 0, 0.5], ["O", "8g", 0, 0.5, 0.0942], ["Cl", "4e", 0, 0, 0.2938]], "relaxed_in": "r²SCAN", "before_relaxation": {"source": "a calculated one, made by putting other elements into a structure from the Materials Project or the Crystallography Open Database, with its cell estimated from like compounds, by learned potentials and a fit to DFT's volumes", "space_group": "I4/mmm", "cell": {"a": 4.467, "c": 26.188}, "sites": [["Tl", "4e", 0, 0, 0.4154], ["Ra", "2a", 0, 0, 0], ["Ra", "4e", 0, 0, 0.1604], ["O", "2b", 0, 0, 0.5], ["O", "8g", 0, 0.5, 0.097], ["Cl", "4e", 0, 0, 0.2917]]}}, "notes_on_the_results": {"notes": ["Through its 5 O and 1 Cl, Tl shares faces with 8 Ra, and corners with 5 Tl (Tl–O–Tl 165 to 180°) and 1 Ra. Through its 12 O, Ra1 shares faces with 8 Tl and 6 Ra, and corners with 12 Ra. Through its 4 O and 5 Cl, Ra2 shares faces with 4 Tl and 5 Ra, edges with 4 Ra, and corners with 1 Tl and 8 Ra.", "The relaxed crystal is itself among the listed phases, one built by analogy with a form of Tl₂Ba₃Cl₂O₅.", "No moments survive from a start with parallel spins.", "It has no gap, as the valence and conduction bands overlap, by at least 0.66 eV.", "With spin–orbit coupling it has no gap, as the valence and conduction bands overlap by at least 0.67 eV. Without it there is none, as they overlap by at least 0.66 eV. The two overlaps come from different k-points, so a change in them needn't all be the coupling's."]}, "run_times": {"relaxation_and_ground_state": ["Our DFT code, r²SCAN single point, 4 runs (12 atoms): from 10 s (100 k-points, light settings) to 57 s (49 k-points, spin-polarised) on 4 vCPUs (Intel Xeon), summing to 2.1 min.", "Our DFT code, r²SCAN relaxation (12 atoms, 144 k-points, 6 steps): 50 s on 16 vCPUs (Intel Xeon).", "Our DFT code, r²SCAN single point with band energies, 2 runs (12 atoms, 243 k-points): 21 s (bands at 127 k-points) and 35 s (bands at 292 k-points) on 16 vCPUs (Intel Xeon).", "Our DFT code, r²SCAN single point with band energies, 2 runs (12 atoms, 243 k-points): 31 s (bands at 10 k-points) and 38 s (bands at 14 k-points) on 4 vCPUs (Intel Xeon).", "Our DFT code, r²SCAN single point with density of states (12 atoms, 147 k-points, 1,176-point k-mesh for the density of states): 12 s on 16 vCPUs (Intel Xeon).", "Our DFT code, r²SCAN+SOC single point with density of states (12 atoms, 147 k-points, 1,176-point k-mesh for the density of states): 3.5 min on 16 vCPUs (Intel Xeon).", "Our DFT code, r²SCAN+SOC single point with band energies (12 atoms, 147 k-points, bands at 8 k-points): 62 s on 16 vCPUs (Intel Xeon).", "Together these used 1.9 vCPU-hours."]}}